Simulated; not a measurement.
{"property": "capture of carriers at a defect's level", "host": "β-Si₃N₄", "formula": "Si3N4", "space_group": "P6_3/m", "defect": "O on a site of N next to O on a site of N", "symbol": "O_N–O_N", "level": "(+2/+1)", "lies_on": "site 1 of N's 2 kinds (3 Si at a mean 1.73 Å in the crystal) and site 1 of N's 2 kinds (3 Si at a mean 1.73 Å in the crystal)", "method": "Every value is calculated by DFT, and not measured, in our plane-wave PAW DFT code. Each is under its method's name: the screened hybrid HSE06; DD-r²SCAN, which is r²SCAN with a share of 1/ε∞ = 0.248 of unscreened exact exchange; the middle-range hybrid HISS; or plain r²SCAN, whose gap is too narrow. The cell has 168 sites, on r²SCAN's lattice, with one mean-value k-point and smooth cutoffs centred on 510 eV (HSE06 and HISS) and 540 eV (DD-r²SCAN and r²SCAN). Each charge's start came from a search of many sites, shapes and spins in r²SCAN and HSE06, on an earlier build. HSE06 relaxed those starts. To find two states that a downhill path joins, one charge's structure is then given the other charge and relaxed. Each method relaxed both states at those spins, and followed each along the line through the minima, with closed shells kept unpolarised. Lower electronic states were searched for at both minima's structures, and not at the other points. The points take a looser SCF tolerance than the default, which moved a test's energy by under 0.2 meV. Where the carrier leaves its orbital on the defect, the difference of the two curves is extended as a straight line. Levels have Kumagai and Oba's correction (Phys. Rev. B 89, 195205), and count from that method's own band edges. The ions beyond the cell are added, as a second vibration that a point charge displaces, to the relaxation energies, Huang–Rhys factors, light, barriers and cross-sections. Cross-sections follow Alkauskas, Yan and Van de Walle (Phys. Rev. B 90, 075202), on each method's anharmonic curves. All take HSE06's electron–phonon coupling with the bands within 26 meV of the edge, uncorrected for the cell's charge, and a point charge's Sommerfeld factor at HSE06's harmonic mean mass. That analysis is by our own code. There is no spin–orbit coupling, dispersion term, vibrational entropy or narrowing of the gap by vibrations.", "lab_check": {"result": "This kind missed most of the marks that were set before it was compared with measurements. Only its levels passed. The figures are HSE06's, mostly for Si, Ge and GaN, and no gate oxide or silicon nitride was checked.", "levels": "Passed in HSE06 and DD-r²SCAN, and missed in the other two. 55 of 57 were found, and missed by 0.13 eV on average (10% of the gap), and by up to 0.67. DD-r²SCAN's missed by 0.13, HISS's by 0.18 and r²SCAN's by 0.28. Differences within a host missed by 0.14 eV, which is 90% of their mean size, though those over 0.2 eV had the right sign in 93% of pairs. The only three in oxides (Ga₂O₃ and ZnO) were all about 0.4 eV too shallow (34 to 71% of their depth). HSE06's gaps of GaN and AlN are 8% too narrow, and the other hybrids' 5 to 16% too wide. Oxides' gaps may be further off.", "relaxation_energies": "Missed. 20 were too large by 0.17 eV on average (53% of the measured mean), as an offset and not a factor, and the other hybrids' were larger still. In GaN about 0.07 eV of that comes from how the measured ones are defined. Changes within a host were good to 28%, and those over 0.1 eV had the right sign in 96% of pairs. Ten phonon energies were 37% too low, largely as they leave out the ions beyond the cell.", "light": "Missed. All 16 energies were too low, by 0.45 eV on average (17%; DD-r²SCAN's missed by 12% and HISS's by 11%) and by up to 1.3 in ZnO, though changes over 0.2 eV within a host all had the right sign. Ten widths in GaN were within 11% on average, but their order was unreliable.", "cross_sections": "Missed badly. 30 of 44 got a value. The 16 that release under three times their relaxation energy were off by a median factor of 10, and by up to 10⁵. The other 14 were off by a median factor of about 6,000, and by up to 10¹⁰ or more, nearly all too low, as were all 7 at attractive centres.", "barriers": "Missed. The cross-sections' own had a value for only 11, which missed by 0.02 eV on average, or as much as their size. Of the 16 classical barriers on the curves, 8 were under 0.1 eV, and the rest were 0.12 to 2.3 eV. So a high barrier or a small cross-section here doesn't show that the real capture is slow."}, "known_error": "A random sample, of 69 levels of 25 defects, was repeated in HSE06 in a cell about twice as large, at one k-point. In gaps over 2 eV the levels moved by 0.3% of the gap on average, the relaxation energies by 1.5% of their mean and the barriers by 5% of theirs. In narrower gaps those were 1.3%, 7% and 27%, the last mostly in a few cases. Cross-sections typically moved under twofold, but at worst by over 10⁵ (in Ge). By the later, fuller set of those repeats, about one in nine distances between the minima, and one in seven Huang–Rhys factors, moved by 10% or more. Searching 26 crossings in all coordinates changed their barriers by about 20% of their mean, and lowered 5 by over 0.1 eV. In a small cell, VASP's HSE06 repeated 172 sums of the two relaxation energies to 0.3% of their mean in the wider gaps, and to 0.5% in the narrower. In one more it ended in another electronic state, and was 55% higher. A barrier that rests on an extended curve is rough. Searching 61 defects again, with three times the random moves, found a lower state at 7 of their 183 stable charges (4%).", "definitions": "Q is the mass-weighted distance along the straight line from the higher charge's minimum (x = 0) to the lower's (x = 1). A charge's relaxation energy is its energy at the other's structure above its own minimum. Its phonon energy is from the cell's curvature along Q about that minimum, and its Huang–Rhys factor counts the phonons in its relaxation. A barrier on the curves is the least classical energy at which the two states meet, with the carrier at its band's edge. Tunnelling or a crossing off the line can make a real activation energy far lower, and a repulsive centre's field adds to it. Marcus's is (released − λ)²/4λ, for the mean relaxation energy λ, where the two are within twofold. A capture is inverted if it releases more than the final charge's relaxation energy. Light's energies are vertical ones, between the level and that band's edge. They're given where they lie in the gap and both charges keep the carrier on the defect, and don't show that it glows. A width is at half height, for a Gaussian. It takes one vibration along the line for all those in the cell, and so is narrower than they would give wherever soft and stiff ones both take part. A cross-section is for direct capture by many phonons alone, into one final structure, and is the coefficient over √(3kT/m), with the density-of-states mass. It leaves out capture through excited or hydrogen-like states, other vibrations, Auger capture and light, so a real one can be far larger. The carrier is taken to be in its band, though many oxides trap holes by themselves. A host's atom between the sites, with an empty site beside it, has sometimes just swung aside by about 1 Å, with its bonds whole. A small v is a vacancy.", "notes_with_values_in_HSE06_unless_they_name_another_method": ["Some of these results are doubtful; see the notes after them."], "band_gap_eV": {"HSE06": 5.77, "DD-r²SCAN": 6.95, "HISS": 6.62, "r²SCAN": 4.99}, "level_above_valence_band_eV": {"HSE06": 4.46, "DD-r²SCAN": 4.94, "HISS": 4.97, "r²SCAN": 3.79}, "distance_between_the_minima_u½Å": {"HSE06": 3.01, "DD-r²SCAN": 3.09, "HISS": 3.11, "r²SCAN": 2.99}, "longest_move_of_an_atom_Å": {"HSE06": 0.48, "DD-r²SCAN": 0.5, "HISS": 0.51, "r²SCAN": 0.48}, "part_of_each_relaxation_energy_from_ions_beyond_the_cell_eV": 0.21, "states": [{"charge": 2, "net_spin_μB": 0, "structure_in_HSE06": "One O lies on a 3-fold site of N, with 3 Si at 1.80 Å. One O lies on a 3-fold site of N, with 3 Si at 1.80 Å. Those two atoms are 2.85 Å apart.", "relaxation_energy_eV": {"HSE06": 2.19, "DD-r²SCAN": 2.28, "HISS": 2.34, "r²SCAN": 2.14}, "phonon_energy_meV": {"HSE06": 59, "DD-r²SCAN": 60, "HISS": 60, "r²SCAN": 58}, "Huang_Rhys_factor": {"HSE06": 35.0, "DD-r²SCAN": 36.0, "HISS": 37.0, "r²SCAN": 35.0}}, {"charge": 1, "net_spin_μB": 1, "structure_in_HSE06": "One O lies 0.49 Å from a 3-fold site of N, with 2 Si at 1.63 Å. One O lies on a 3-fold site of N, with 3 Si at 1.80 to 1.82 Å. Those two atoms are 2.78 Å apart.", "relaxation_is_a_rough_one_from_an_extended_curve_in": "HSE06, DD-r²SCAN, HISS and r²SCAN", "relaxation_energy_eV": {"HSE06": 1.66, "DD-r²SCAN": 2.11, "HISS": 2.18, "r²SCAN": 1.6}, "phonon_energy_meV": {"HSE06": 41, "DD-r²SCAN": 42, "HISS": 43, "r²SCAN": 40}, "Huang_Rhys_factor": {"HSE06": 37.0, "DD-r²SCAN": 46.0, "HISS": 47.0, "r²SCAN": 36.0}}], "electron_capture": {"reaction": "O_N–O_N(+2) + e⁻ → O_N–O_N(+1)", "centre": "attractive", "energy_released_eV": {"HSE06": 1.31, "DD-r²SCAN": 2.02, "HISS": 1.66, "r²SCAN": 1.19}, "barrier_rests_on_an_extended_curve_in": "HSE06, DD-r²SCAN, HISS and r²SCAN", "barrier_on_the_curves_eV": {"HSE06": 0.03, "DD-r²SCAN": 0.0, "HISS": 0.05, "r²SCAN": 0.04}, "Marcus's_barrier_eV": {"HSE06": 0.05, "DD-r²SCAN": 0.0, "HISS": 0.04, "r²SCAN": 0.06}, "absorbed_light_that_frees_the_carrier_eV": {"HSE06": 3.5, "DD-r²SCAN": 4.3, "HISS": 3.99, "r²SCAN": 3.33}, "direct_multiphonon_cross_section_at_300_K_cm²": {"HSE06": 1.9e-14, "DD-r²SCAN": 3.9e-14, "HISS": 1e-14, "r²SCAN": 1.4e-14}, "its_range_among_the_hybrids_in_decades": 0.6, "in_HSE06": {"coupling_eV_per_u½Å": 0.01, "coupling_taken_at": "O_N–O_N(+1)", "Sommerfeld_factor_at_300_K": 29.0, "coefficient_at_300_K_cm³_per_s": 2.7e-07, "cross_section_cm²": {"150 K": 3.8e-14, "450 K": 1.3e-14}, "its_activation_energy_near_300_K_eV": -0.03}}, "hole_capture": {"reaction": "O_N–O_N(+1) + h⁺ → O_N–O_N(+2)", "centre": "repulsive", "energy_released_eV": {"HSE06": 4.46, "DD-r²SCAN": 4.94, "HISS": 4.97, "r²SCAN": 3.79}, "Marcus's_barrier_eV": {"HSE06": 0.83, "DD-r²SCAN": 0.85, "HISS": 0.81, "r²SCAN": 0.5}, "emitted_light_eV": {"HSE06": 2.27, "DD-r²SCAN": 2.65, "HISS": 2.63, "r²SCAN": 1.66}, "its_width_at_0_K_eV": {"HSE06": 0.67, "DD-r²SCAN": 0.67, "HISS": 0.67, "r²SCAN": 0.66}, "direct_multiphonon_cross_section_at_300_K_cm²": {"HSE06": "under 1e-24", "DD-r²SCAN": "under 1e-24", "HISS": "under 1e-24", "r²SCAN": "under 1e-24"}, "in_HSE06": {"coupling_eV_per_u½Å": 0.01, "coupling_taken_at": "O_N–O_N(+1)", "Sommerfeld_factor_at_300_K": 0.00019}}, "agreement_between_methods": {"the_level_lies": {"in the gap's upper half": "HSE06, DD-r²SCAN, HISS and r²SCAN"}, "the_lower_barrier_on_the_curves_is": {"the electron's": "HSE06, DD-r²SCAN, HISS and r²SCAN"}, "the_electron's_capture_is": {"not inverted": "HSE06, DD-r²SCAN, HISS and r²SCAN"}, "the_hole's_capture_is": {"inverted": "HSE06, DD-r²SCAN, HISS and r²SCAN"}, "range_of_λ_among_the_hybrids_as_percent_of_its_mean": 16}, "atoms_in_HSE06": {"orbital_that_takes_the_carrier": "By Löwdin's projections at x = 0.4 and one k-point, which can make like atoms differ, it has 43% on Si5 (mostly p), 11% on O1 (mostly s) and 6% on N2 (mostly s), and 7% on the half of the atoms that is furthest from the defect.", "bonds_and_near_distances_that_change_most_Å_from_+2_to_+1": ["Si5–O1 1.798 → 2.412", "Si3–O1 1.797 → 1.633", "Si1–O1 1.797 → 1.635", "Si5–N3 1.716 → 1.762", "N4–Si8 1.755 → 1.711", "N2–Si7 1.748 → 1.709"], "columns": "atom | place at x = 0, in Å from the defect's middle | move to x = 1, in Å | moments at x = 0 and 1, in μB | Bader charges likewise", "nearest_atoms": ["O1 | 0.00 0.00 1.43 | -0.43 -0.20 -0.10 | 0.00 0.13 | -1.72 -1.70", "O2 | 0.00 0.00 -1.43 | 0.01 -0.01 0.01 | 0.00 0.00 | -1.72 -1.71", "Si1 | -1.44 1.08 1.47 | -0.08 -0.06 -0.01 | 0.00 0.02 | 3.20 3.23", "Si2 | 1.65 0.71 -1.47 | 0.03 0.01 0.03 | 0.00 0.01 | 3.20 3.19", "Si3 | -0.21 -1.78 1.47 | -0.07 -0.03 -0.02 | 0.00 0.02 | 3.20 3.23", "Si4 | -1.44 1.08 -1.47 | 0.01 -0.01 0.02 | 0.00 0.00 | 3.20 3.20", "Si5 | 1.65 0.71 1.47 | 0.11 0.08 0.05 | 0.00 0.46 | 3.20 2.47", "Si6 | -0.21 -1.78 -1.47 | 0.00 -0.02 0.01 | 0.00 0.00 | 3.20 3.20", "N1 | -2.76 0.00 1.45 | -0.19 0.08 0.01 | 0.00 0.01 | -2.39 -2.40", "N2 | 1.38 2.39 1.45 | 0.15 0.12 0.00 | 0.00 0.08 | -2.39 -2.41", "N3 | 2.38 0.20 0.00 | 0.10 0.07 0.00 | 0.00 0.05 | -2.38 -2.39", "N4 | 2.41 0.21 2.90 | 0.17 0.09 0.06 | 0.00 0.07 | -2.38 -2.41", "Si7 | 1.38 3.36 0.00 | 0.03 0.04 0.00 | 0.00 0.01 | 3.19 3.19", "Si8 | 4.02 -0.49 2.91 | 0.07 -0.01 0.02 | 0.00 0.02 | 3.19 3.19"]}, "curves_in_HSE06": {"columns": "x | Q in u½Å | the cell's energy in eV above its own minimum, of O_N–O_N(+2) | of O_N–O_N(+1). Brackets mark a point that the curve leaves out, as one charge's electrons are changing their state there or before it, and a dash one that wasn't obtained.", "points": ["-0.63 | -1.90 | 2.668 | (3.307)", "-0.50 | -1.51 | 1.456 | (2.173)", "-0.36 | -1.08 | 0.645 | (1.416)", "-0.22 | -0.66 | 0.212 | (1.008)", "0.00 | 0.00 | 0.000 | (0.785)", "0.20 | 0.60 | 0.124 | (0.764)", "0.40 | 1.20 | 0.435 | 0.570", "0.60 | 1.81 | 0.870 | 0.282", "0.80 | 2.41 | 1.394 | 0.073", "1.00 | 3.01 | 1.984 | 0.000", "1.28 | 3.85 | 2.888 | 0.135", "1.59 | 4.79 | 3.993 | 0.577", "1.94 | 5.85 | 5.319 | 1.364", "2.35 | 7.07 | 6.932 | 2.559"]}, "host_crystal": {"primitive_cell_Å": ["0.0000 0.0000 -2.9061", "3.8027 -6.5865 0.0000", "-7.6055 0.0000 0.0000"], "supercell_matrix": [[0, 2, 1], [0, 1, -1], [-4, -1, 0]], "nearest_image_Å": 13.2, "means_over_directions_in_r²SCAN": {"optical_permittivity": 4.02, "static_permittivity": 7.75, "mean_longitudinal_optical_phonon_meV": 130}, "masses_of_one_band_and_valley_in_HSE06": {"electron": {"density_of_states": 0.71, "harmonic_mean": 0.47}, "hole": {"density_of_states": 1.0, "harmonic_mean": 0.96}}}, "notes_on_the_results": {"notes_with_values_in_HSE06_unless_they_name_another_method": ["This O_N–O_N(+1) lies 0.65 eV above the lowest that was found at that charge, which lies on site 1 of N's 2 kinds (3 Si at a mean 1.73 Å in the crystal) and site 2 of N's 2 kinds (3 Si at a mean 1.74 Å in the crystal). The level between the two charges' lowest states, which needs a change of site, is at 3.81 eV from the valence band's edge.", "O_N–O_N(+1) is never the lowest charge (a negative U), by at least 0.75 eV: +2 and 0 are equal at 3.06 eV from the valence band's edge, though their lowest states and its own aren't all on one kind of site.", "In the search for starts this pair at +2 and +1 lay above its separated parts at every Fermi level, so there it isn't bound, and would last only while they can't move.", "In DD-r²SCAN and HISS the carrier changes its orbital on the defect between the minima. The curves keep to one orbital, so barriers beyond that change are less sure."]}, "run_times": ["HSE06 relaxation and search for lower electronic states in our DFT code, 4 runs (168 atoms): 17 to 39 s each on one H100.", "HSE06 in our DFT code: both charges' relaxations, the points of both curves, and the searches for lower electronic states (168 atoms): 165 s on one H100.", "HSE06 relaxation of the perfect supercell, and band edges in the primitive cell, in our DFT code (168 atoms): 12 s on one H200.", "HSE06 electron–phonon couplings with the band edges in our DFT code (168 atoms): 118 s on one H100.", "DD-r²SCAN in our DFT code: both charges' relaxations, the points of both curves, and the searches for lower electronic states (168 atoms): 169 s on one H100.", "DD-r²SCAN relaxation of the perfect supercell, and band edges in the primitive cell, in our DFT code (168 atoms): 16 s on one H200.", "HISS in our DFT code: both charges' relaxations, the points of both curves, and the searches for lower electronic states (168 atoms): 191 s on one H100.", "HISS relaxation of the perfect supercell, and band edges in the primitive cell, in our DFT code (168 atoms): 27 s on one H200.", "r²SCAN in our DFT code: both charges' relaxations, the points of both curves, and the searches for lower electronic states (168 atoms): 694 s on 32 vCPUs (AMD EPYC 9755).", "r²SCAN relaxation of the perfect supercell, and band edges in the primitive cell, in our DFT code (168 atoms): 9 s on 32 vCPUs (AMD EPYC)."]}